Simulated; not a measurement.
{"formula": "Y2ZnGa3", "space_group": "Pmm2", "property": "relaxed structure and formation energy", "method": {"name": "r²SCAN", "program": "dft", "known_error": "On alloys and other crystals with few anions or none in our tests, it missed measured formation enthalpies by 0.05 eV per atom and volumes by 1.5% on average. Its competing phases and elements may have used any of our builds. Put on one zero, their energies agreed within 0.13 meV per atom in nine of ten, but about one magnetic run in fifty ended in another state."}, "notes": ["A learned potential took the relaxation's first steps, and DFT finished it. No distortion of lower symmetry was looked for, except any that an order of spins or orbitals brings, so the crystal may be unstable against one.", "The hull is built from a list of measured and predicted phases of these elements, in the same method. Most of those were relaxed by a learned potential and then loosely by DFT, which in a few left the potential's cell as it was.", "In our tests the cohesive energies of 22 transition metals missed by 0.4 eV per atom on average, and a compound carries its elements' errors in proportion.", "The states at the Fermi level are averaged over about 0.1 eV.", "A label such as Y1 counts that element's sites, in the structure's order.", "The formation energy is relative to hcp Y (ferromagnetic in r²SCAN, unlike the real metal; the moments lower that metal by about 40 meV per Y atom), hcp Zn and α-Ga."], "structure": {"cell": {"a": 3.799, "b": 4.301, "c": 7.438}, "sites": [["Y", "1a", 0, 0, 0], ["Y", "1b", 0, 0.5, 0.4955], ["Zn", "1c", 0.5, 0, 0.667], ["Ga", "1c", 0.5, 0, 0.336], ["Ga", "1d", 0.5, 0.5, 0.1619], ["Ga", "1d", 0.5, 0.5, 0.8263]], "relaxed_in": "r²SCAN", "before_relaxation": {"source": "a calculated one from the Alexandria database", "space_group": "Pmm2", "cell": {"a": 3.708, "b": 4.373, "c": 7.569}, "sites": [["Y", "1a", 0, 0, 0], ["Y", "1b", 0, 0.5, 0.4947], ["Zn", "1c", 0.5, 0, 0.6667], ["Ga", "1c", 0.5, 0, 0.3359], ["Ga", "1d", 0.5, 0.5, 0.1614], ["Ga", "1d", 0.5, 0.5, 0.8261]]}}, "values": {"formation_energy_eV_per_atom": -0.693, "energy_above_hull_meV_per_atom": 32, "cohesive_energy_eV_per_atom": 3.73, "band_gap_eV": 0.0, "states_at_fermi_level_per_eV_per_atom": 0.49, "unenhanced_sommerfeld_coefficient_mJ_per_K2_per_mol_of_atoms": 1.16, "density_g_per_cm3": 6.18, "volume_Å3_per_atom": 20.26, "magnetic_order": "none", "dimensions_of_bonding": 3, "is_polar": true, "nearest_neighbours_Å": {"Zn–Ga": 2.46, "Ga–Ga": 2.5, "Y–Ga": 3.1}, "neighbours": {"Y1": "10 Ga (4 at 3.11, 2 at 3.14 and 4 at 3.15 Å) and 2 Zn at 3.12 Å", "Y2": "8 Ga (4 at 3.10, 2 at 3.11 and 2 at 3.12 Å) and 4 Zn at 3.14 Å", "Zn": "3 Ga at 2.46 Å and 6 Y (2 at 3.12 and 4 at 3.14 Å)", "Ga1": "1 Zn at 2.46 Å, 2 Ga at 2.51 Å and 6 Y (4 at 3.10 and 2 at 3.14 Å)", "Ga2": "3 Ga (1 at 2.50 and 2 at 2.51 Å) and 6 Y (4 at 3.11 and 2 at 3.12 Å)", "Ga3": "2 Zn at 2.46 Å, 1 Ga at 2.50 Å and 6 Y (2 at 3.11 and 4 at 3.15 Å)"}, "shortest_distances_of_other_pairs_Å": {"Y–Y": 3.8, "Zn–Zn": 3.8}, "lowest_mixture_of_other_formulas": [{"formula": "YGa2", "space_group": "P6/mmm", "share_of_atoms": 0.5, "formation_energy_eV_per_atom": -0.773, "structure_is_from": "the Materials Project"}, {"formula": "YZnGa", "space_group": "P6_3mc", "share_of_atoms": 0.5, "formation_energy_eV_per_atom": -0.677, "structure_is_by_analogy": true}], "energy_above_that_mixture_meV_per_atom": 32}, "notes_on_the_results": {"notes": ["Another structure of this formula, one from Alexandria in space group Imm2, lies 4 meV per atom below the crystal, which counts as a tie, and has nearly the same volume.", "No lower state came from starting with parallel or opposed spins."]}, "run_times": {"relaxation_and_ground_state": ["The learned potential PET-MAD, first guess at the structure, which DFT may not use (6 atoms): 26 s on 4 vCPUs (Intel Xeon).", "r²SCAN single point, 13 runs: from 10 s (6 atoms, 252 k-points, light settings) to 49 s (12 atoms, 128 k-points, spin-polarised, light settings) on 4 vCPUs (Intel Xeon), summing to 5.7 min.", "r²SCAN relaxation (6 atoms, 320 k-points, 7 steps): 45 s on 4 vCPUs (Intel Xeon).", "r²SCAN relaxation (6 atoms, 720 k-points, 5 steps): 17 s on 16 vCPUs (Intel Xeon).", "r²SCAN single point with band energies (6 atoms, 392 k-points, bands at 308 k-points): 13 s on 16 vCPUs (Intel Xeon).", "Together these used 36 vCPU-minutes."]}}